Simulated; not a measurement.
{"material": "P4₂/mnm Ti₂N(210) on Fd-3m LaRu₂(111)", "family": "joints between two conductors", "design": {"substrate": "LaRu2", "film": "Ti2N", "fit": 1}, "method": "One abrupt interface between two stoichiometric slabs in vacuum, at 0 K, with the film strained to the substrate. Indices are on the axes of each space group's standard setting. Each crystal was relaxed beforehand in r²SCAN+rVV10 in VASP. The learned potential PET-MAD ranked its faces and endings, and with D3 chose the arrangement, and but for magnetic metals and some other magnets set the film's thinning and inner displacements and each slab's far face, which DFT holds as they are. r²SCAN+rVV10 in our DFT code (PAW, 480 eV, dipole correction) relaxed up to 6 Å on each side of the interface, and the same atoms of each slab alone, for up to three pairs of endings. The values are those of the pair with the highest work of separation less the cost of its two cuts, which is the potential's less what the bare slabs gain in DFT. That pair's bare substrate is then looked up in a table, made once beforehand, of the slabs that this library's calculations relaxed for the same cut of that face. The lowest in the same cell and on the same k-mesh is taken, unless one on another mesh, or in a smaller cell that tiles this one, is clearly lower. Any with more paired anions is passed over. The table's slab is run as it stands, in this cell and on this k-mesh, and here it's 0.14 J/m² lower than the search's own. So the work of separation, the substrate's bare levels and the contact potential are that slab's. The bare film is the search's own, and may not be its lowest.", "check_against_measurements": {"summary": "The works were compared with published values for 30 pairs. The 6 pairs of solid elements, whose values rest on estimated surface energies, were 0.27 J/m² off (root mean square), but the 24 of a metal on a carbide, nitride or boride, mostly measured as liquid drops and then raised by 28% (the median by which the solid metals' calculated surface energies exceed their liquids' measured surface tensions), were 1.3 J/m² too high on average, and their differences hardly beat predicting none (1.15 against 1.26 J/m²). The work functions of 41 faces, nearly all of elements, were 0.31 eV off, and 0.11 eV too low on average. Works between other compounds, and the distance, are unchecked. About a fifth of the library was added after this comparison: most of its magnets, ordered alloys and semimetals, every crystal of over 24 atoms, and those with Pr, Nd or a noble gas.", "properties": {"work of separation": {"bar": "missed, with an error in a change of 1.18 J/m², against a bar of 0.45 and 1.44 for predicting no change", "least_change_taken_as_resolved": "1.45 J/m²"}, "contact potential": {"bar": "missed, with an error in a change of 0.41 eV, against a bar of 0.30 and 0.82 for predicting no change", "least_change_taken_as_resolved": "0.45 eV"}}}, "warnings": ["Nothing tests how far the two crystals would react in time, or whether this interface could be grown. Other faces, endings or oxygen contents can give very different values."], "caution": "Some of these results are doubtful; see the notes after them.", "substrate": {"formula": "LaRu2", "space_group": "Fd-3m", "lattice_lengths_A": [7.657, 7.657, 7.657], "face": "(111)", "cells_in_the_ending": 1, "outer_planes_before_relaxing": "Ru, La at 0.6 Å, Ru₃ at 2.2 Å", "on_the_relaxed_bare_face": "each element's outermost atom lies at a depth of 0.0 Å for Ru and 0.1 Å for La", "bare_work_function_eV": 2.96}, "film": {"formula": "Ti2N", "space_group": "P4_2/mnm", "lattice_lengths_A": [4.933, 4.933, 3.024], "face": "(210)", "cells_in_the_ending": 1, "outer_planes_before_relaxing": "Ti₂, TiN at 0.6 Å, Ti at 0.9 Å, N at 1.6 Å", "on_the_relaxed_bare_face": "each element's outermost atom lies at a depth of 0.0 Å for Ti and 0.1 Å for N", "note": "The lattice lengths are the unstrained crystal's, and the bare levels the strained film's.", "bare_work_function_eV": 4.02}, "fit": "3 cells of Ti₂N(210) on 4 of LaRu₂(111), with [001] along [1-21], in 101.6 Å² and 180 atoms; the film is strained by +3.4% and −1.8% in the plane and −0.3% along its normal", "values": {"work_of_separation_J_per_m2": 3.12, "shortest_distance_across_A": 2.01, "contact_potential_eV": 1.06}, "standard_errors": {}, "definitions": {"work_of_separation_J_per_m2": "The energy to part the interface into two relaxed slabs, with the film still strained.", "shortest_distance_across_A": "The shortest distance between an atom of the substrate and one of the film.", "contact_potential_eV": "The film's work function less the substrate's, on the bare faces that join."}, "search": ["the learned potential PET-MAD, with D3's dispersion, relaxed 32 placings of 4 pairs of endings, and has a work of separation of 3.22 J/m² for this one, against its own bare slabs", "LaRu₂ ends, before relaxing and in one cell of its face, in Ru, La at 0.6 Å, Ru₃ at 2.2 Å", "Ti₂N ends, before relaxing and in one cell of its face, in Ti₂, TiN at 0.6 Å, Ti at 0.9 Å, N at 1.6 Å"], "other_endings": ["with LaRu₂ ending in La, Ru₃ at 1.7 Å, the search's own cells rank 0.23 J/m² behind in the same DFT, and that pair was taken no further", "with Ti₂N ending in N, Ti₂ at 0.8 Å, TiN at 1.2 Å, Ti at 1.6 Å, the search's own cells rank 0.65 J/m² behind in the same DFT, and that pair was taken no further"], "bonding": "shortest distance across 2.01 Å (N–Ru, the film's atom first); contacts within 1.17 times their covalent radii and 0.7 Å of both atoms' shortest: N–Ru 1.0 per nm² at 2.01 Å, Ti–Ru 19.7 per nm² at 2.41–3.22 Å, N–La 2.0 per nm² at 2.55–2.78 Å, Ti–La 9.8 per nm² at 2.89–3.50 Å", "structure": {"cell_A": [[0.0, 9.378, 0.0], [-10.829, 0.0, 0.0], [0.0, 0.0, 40.32]], "symbols": "La Ru Ru Ru La Ru La Ru Ru Ru La Ru La Ru Ru Ru La Ru La Ru Ru Ru La Ru La Ru Ru Ru La Ru La Ru Ru Ru La Ru La Ru Ru Ru La Ru La Ru Ru Ru La Ru La Ru Ru Ru La Ru La Ru Ru Ru La Ru La Ru Ru Ru La Ru La Ru Ru Ru La Ru N Ti Ti N Ti Ti N Ti Ti N Ti Ti N Ti Ti N Ti Ti N Ti Ti N Ti Ti N Ti Ti N Ti Ti N Ti Ti N Ti Ti N Ti Ti N Ti Ti N Ti Ti N Ti Ti N Ti Ti N Ti Ti N Ti Ti N Ti Ti N Ti Ti N Ti Ti N Ti Ti N Ti Ti N Ti Ti N Ti Ti N Ti Ti N Ti Ti N Ti Ti N Ti Ti N Ti Ti N Ti Ti N Ti Ti N Ti Ti N Ti Ti N Ti Ti", "substrate_atoms": 72, "positions_from_the_learned_potential_A": [[-5.42, 9.37, 7.17], [-4.04, 2.32, 8.68], [-6.77, 2.33, 8.68], [-2.71, 0.0, 8.68], [-5.43, 9.37, 10.42], [-5.43, 3.12, 10.87], [-2.71, 1.56, 11.5], [-6.77, 3.91, 13.14], [-4.06, 3.91, 13.14], [-5.41, 1.56, 13.14], [-2.76, 1.61, 14.88], [-5.51, 9.33, 15.23], [-5.44, 3.03, 16.0], [-1.42, 0.68, 17.68], [-3.9, 0.93, 18.52], [-2.99, 3.05, 17.67], [-6.19, 4.0, 19.29], [-1.87, 0.26, 20.34], [-8.13, 4.69, 7.17], [-6.75, 7.01, 8.68], [-9.48, 7.02, 8.68], [-5.42, 4.69, 8.68], [-8.13, 4.68, 10.42], [-8.13, 7.81, 10.87], [-5.42, 6.25, 11.5], [-9.48, 8.6, 13.14], [-6.77, 8.6, 13.14], [-8.12, 6.25, 13.14], [-5.39, 6.22, 14.68], [-8.09, 4.68, 15.27], [-8.17, 7.87, 15.85], [-3.98, 5.31, 17.37], [-6.61, 5.67, 17.24], [-5.12, 8.04, 17.36], [-7.5, 7.88, 19.03], [-4.93, 6.5, 19.62], [-0.0, 9.37, 7.17], [-9.46, 2.32, 8.68], [-1.36, 2.33, 8.68], [-8.13, 0.0, 8.68], [-0.01, 9.37, 10.42], [-0.01, 3.12, 10.87], [-8.13, 1.56, 11.5], [-1.35, 3.91, 13.14], [-9.48, 3.91, 13.14], [-10.83, 1.56, 13.14], [-8.17, 1.57, 14.84], [-0.09, 0.01, 15.37], [-0.01, 3.05, 15.87], [-6.37, 0.91, 17.65], [-9.46, 0.81, 17.79], [-8.33, 3.22, 17.52], [-0.63, 3.05, 19.15], [-7.87, 1.62, 19.58], [-2.71, 4.69, 7.17], [-1.34, 7.01, 8.68], [-4.07, 7.02, 8.68], [-0.01, 4.69, 8.68], [-2.72, 4.68, 10.42], [-2.72, 7.81, 10.87], [-0.01, 6.25, 11.5], [-4.06, 8.6, 13.14], [-1.35, 8.6, 13.14], [-2.71, 6.25, 13.14], [-10.8, 6.28, 14.82], [-2.69, 4.73, 15.27], [-2.69, 7.91, 15.91], [-9.35, 5.4, 17.64], [-1.07, 5.28, 17.3], [-10.58, 8.01, 17.64], [-2.28, 7.04, 18.97], [-10.61, 6.32, 19.79], [-4.28, 6.43, 33.15], [-6.13, 6.43, 32.71], [-0.47, 4.87, 32.65], [-7.42, 4.87, 32.6], [-3.43, 4.87, 32.45], [-8.8, 6.43, 32.12], [-10.77, 6.43, 31.49], [-1.81, 6.43, 30.61], [-7.03, 4.87, 30.51], [-3.22, 4.87, 30.38], [-10.26, 4.87, 30.13], [-4.6, 6.43, 30.01], [-6.5, 6.43, 29.21], [-8.42, 6.43, 28.52], [-2.69, 4.87, 28.38], [-9.77, 4.87, 28.15], [-6.07, 4.87, 27.91], [-0.26, 6.43, 27.71], [-2.19, 6.43, 27.05], [-4.12, 6.44, 26.4], [-9.18, 4.87, 26.18], [-5.45, 4.87, 25.96], [-1.72, 4.87, 25.74], [-6.79, 6.43, 25.56], [-8.71, 6.43, 24.87], [-10.63, 6.44, 24.13], [-4.89, 4.87, 23.99], [-1.16, 4.87, 23.79], [-8.19, 4.85, 23.59], [-2.52, 6.44, 23.46], [-4.41, 6.46, 22.71], [-6.32, 6.42, 21.9], [-0.73, 4.95, 21.78], [-7.68, 4.83, 21.55], [-3.87, 4.98, 21.36], [-9.04, 6.35, 21.42], [-4.28, 0.18, 33.15], [-6.13, 0.18, 32.71], [-0.47, 7.99, 32.65], [-7.42, 7.99, 32.6], [-3.43, 7.99, 32.45], [-8.8, 0.18, 32.12], [-10.77, 0.18, 31.49], [-1.81, 0.18, 30.61], [-7.03, 8.0, 30.51], [-3.22, 7.99, 30.38], [-10.26, 7.99, 30.13], [-4.6, 0.18, 30.01], [-6.5, 0.18, 29.21], [-8.42, 0.18, 28.52], [-2.69, 8.0, 28.38], [-9.77, 8.0, 28.15], [-6.07, 8.0, 27.91], [-0.26, 0.18, 27.71], [-2.19, 0.18, 27.05], [-4.12, 0.19, 26.4], [-9.18, 7.99, 26.18], [-5.46, 8.0, 25.95], [-1.73, 8.0, 25.74], [-6.8, 0.19, 25.55], [-8.73, 0.17, 24.87], [-10.65, 0.17, 24.14], [-4.93, 8.03, 23.97], [-1.17, 8.01, 23.78], [-8.21, 8.0, 23.57], [-2.53, 0.18, 23.37], [-4.48, 0.23, 22.56], [-6.46, 0.18, 21.92], [-0.74, 7.91, 21.77], [-7.81, 7.98, 21.55], [-3.91, 8.04, 21.36], [-9.22, 0.16, 21.17], [-4.28, 3.3, 33.15], [-6.13, 3.31, 32.71], [-0.47, 1.74, 32.65], [-7.42, 1.74, 32.6], [-3.43, 1.74, 32.45], [-8.8, 3.3, 32.12], [-10.77, 3.31, 31.49], [-1.81, 3.3, 30.61], [-7.03, 1.74, 30.51], [-3.22, 1.74, 30.38], [-10.26, 1.74, 30.13], [-4.6, 3.31, 30.01], [-6.5, 3.31, 29.21], [-8.42, 3.31, 28.52], [-2.69, 1.74, 28.38], [-9.77, 1.74, 28.15], [-6.07, 1.74, 27.91], [-0.26, 3.3, 27.71], [-2.19, 3.31, 27.05], [-4.12, 3.31, 26.4], [-9.18, 1.74, 26.18], [-5.45, 1.75, 25.94], [-1.74, 1.74, 25.74], [-6.79, 3.3, 25.52], [-8.74, 3.3, 24.87], [-10.65, 3.32, 24.13], [-4.87, 1.74, 23.94], [-1.18, 1.74, 23.82], [-8.29, 1.73, 23.55], [-2.53, 3.32, 23.39], [-4.39, 3.31, 22.56], [-6.38, 3.26, 22.12], [-0.72, 1.74, 21.88], [-7.8, 1.73, 21.62], [-3.78, 1.68, 21.17], [-9.04, 3.35, 21.24]], "relaxed_positions_A": [[-5.42, 9.37, 7.17], [-4.04, 2.32, 8.68], [-6.77, 2.33, 8.68], [-2.71, 0.0, 8.68], [-5.43, 9.37, 10.42], [-5.43, 3.12, 10.87], [-2.71, 1.56, 11.5], [-6.77, 3.91, 13.14], [-4.06, 3.91, 13.14], [-5.41, 1.56, 13.14], [-2.65, 1.57, 14.85], [-5.48, 9.38, 15.26], [-5.46, 3.06, 15.96], [-2.71, 1.33, 18.09], [-4.56, 0.23, 19.02], [-2.71, 3.66, 17.49], [-5.82, 4.17, 19.22], [-1.59, 0.17, 20.26], [-8.13, 4.69, 7.17], [-6.75, 7.01, 8.68], [-9.48, 7.02, 8.68], [-5.42, 4.69, 8.68], [-8.13, 4.68, 10.42], [-8.13, 7.81, 10.87], [-5.42, 6.25, 11.5], [-9.48, 8.6, 13.14], [-6.77, 8.6, 13.14], [-8.12, 6.25, 13.14], [-5.45, 6.24, 14.59], [-8.1, 4.67, 15.31], [-8.37, 7.92, 15.88], [-4.25, 5.59, 17.28], [-6.97, 5.67, 17.23], [-5.27, 7.92, 17.24], [-7.48, 8.06, 18.99], [-4.79, 6.95, 19.64], [-0.0, 9.37, 7.17], [-9.46, 2.32, 8.68], [-1.36, 2.33, 8.68], [-8.13, 0.0, 8.68], [-0.01, 9.37, 10.42], [-0.01, 3.12, 10.87], [-8.13, 1.56, 11.5], [-1.35, 3.91, 13.14], [-9.48, 3.91, 13.14], [-10.83, 1.56, 13.14], [-8.15, 1.59, 14.75], [-0.07, -0.03, 15.31], [0.18, 2.95, 16.12], [-6.67, 1.0, 17.38], [-9.55, 1.05, 19.1], [-8.29, 2.98, 18.18], [-0.79, 3.31, 19.44], [-6.56, 1.52, 19.86], [-2.71, 4.69, 7.17], [-1.34, 7.01, 8.68], [-4.07, 7.02, 8.68], [-0.01, 4.69, 8.68], [-2.72, 4.68, 10.42], [-2.72, 7.81, 10.87], [-0.01, 6.25, 11.5], [-4.06, 8.6, 13.14], [-1.35, 8.6, 13.14], [-2.71, 6.25, 13.14], [-10.81, 6.17, 14.76], [-2.62, 4.61, 15.22], [-2.71, 7.85, 15.84], [-9.18, 5.24, 18.45], [-0.66, 5.38, 17.38], [-11.36, 9.59, 17.66], [-2.11, 6.94, 18.9], [-10.27, 7.45, 19.42], [-3.98, 6.38, 33.12], [-5.83, 6.38, 32.68], [-0.16, 4.82, 32.63], [-7.12, 4.82, 32.57], [-3.13, 4.82, 32.43], [-8.5, 6.38, 32.09], [-10.47, 6.38, 31.46], [-1.51, 6.38, 30.58], [-6.73, 4.82, 30.48], [-2.92, 4.82, 30.36], [-9.96, 4.82, 30.1], [-4.3, 6.38, 29.98], [-6.2, 6.38, 29.18], [-8.12, 6.38, 28.49], [-2.39, 4.82, 28.35], [-9.47, 4.82, 28.12], [-5.77, 4.82, 27.88], [0.04, 6.38, 27.68], [-1.89, 6.38, 27.03], [-3.82, 6.39, 26.37], [-8.88, 4.82, 26.14], [-5.15, 4.82, 25.92], [-1.42, 4.82, 25.69], [-6.49, 6.38, 25.52], [-8.41, 6.37, 24.81], [-10.33, 6.41, 24.07], [-4.58, 4.82, 23.96], [-0.82, 4.82, 23.73], [-7.94, 4.81, 23.49], [-2.19, 6.38, 23.4], [-4.09, 6.4, 22.68], [-6.04, 6.39, 21.85], [-0.37, 4.99, 21.76], [-7.36, 4.78, 21.46], [-3.57, 4.93, 21.37], [-8.79, 6.31, 21.17], [-3.98, 0.13, 33.12], [-5.83, 0.13, 32.68], [-0.16, 7.94, 32.63], [-7.12, 7.95, 32.57], [-3.13, 7.94, 32.43], [-8.5, 0.13, 32.09], [-10.47, 0.13, 31.46], [-1.51, 0.13, 30.58], [-6.73, 7.95, 30.48], [-2.92, 7.95, 30.36], [-9.96, 7.94, 30.1], [-4.3, 0.13, 29.98], [-6.2, 0.13, 29.18], [-8.12, 0.13, 28.49], [-2.39, 7.95, 28.35], [-9.47, 7.95, 28.12], [-5.77, 7.95, 27.88], [0.04, 0.13, 27.68], [-1.89, 0.13, 27.03], [-3.82, 0.14, 26.37], [-8.88, 7.94, 26.15], [-5.15, 7.95, 25.93], [-1.42, 7.95, 25.71], [-6.49, 0.14, 25.52], [-8.42, 0.12, 24.83], [-10.33, 0.12, 24.08], [-4.61, 7.96, 23.95], [-0.85, 7.96, 23.75], [-7.92, 7.92, 23.53], [-2.19, 0.14, 23.34], [-4.14, 0.18, 22.61], [-6.05, 0.05, 21.84], [-0.38, 7.9, 21.72], [-7.48, 7.9, 21.54], [-3.53, 8.01, 21.39], [-8.86, 0.13, 21.27], [-3.98, 3.26, 33.12], [-5.83, 3.26, 32.68], [-0.16, 1.69, 32.63], [-7.12, 1.69, 32.57], [-3.13, 1.69, 32.43], [-8.5, 3.25, 32.09], [-10.47, 3.26, 31.46], [-1.51, 3.25, 30.58], [-6.73, 1.69, 30.48], [-2.92, 1.69, 30.36], [-9.96, 1.69, 30.1], [-4.3, 3.26, 29.98], [-6.2, 3.26, 29.18], [-8.12, 3.26, 28.49], [-2.39, 1.69, 28.35], [-9.47, 1.69, 28.12], [-5.77, 1.69, 27.88], [0.04, 3.25, 27.68], [-1.89, 3.26, 27.03], [-3.82, 3.26, 26.37], [-8.88, 1.69, 26.15], [-5.15, 1.7, 25.91], [-1.43, 1.7, 25.68], [-6.49, 3.25, 25.5], [-8.44, 3.27, 24.82], [-10.34, 3.25, 24.08], [-4.56, 1.71, 23.93], [-0.84, 1.7, 23.71], [-7.93, 1.69, 23.54], [-2.18, 3.27, 23.28], [-4.08, 3.27, 22.53], [-6.06, 3.24, 22.06], [-0.33, 1.61, 21.74], [-7.46, 1.67, 21.64], [-3.63, 1.61, 21.16], [-8.63, 3.26, 20.93]], "largest_force_eV_per_A": 0.073}, "notes_on_the_results": {"warnings": ["The joined cell has rearranged, moving an atom of Ru in LaRu₂ by 1.9 Å, and another search could end elsewhere.", "Alone, the slab of LaRu₂ has rearranged, moving an atom of Ru by 2.5 Å. Its bare levels are that slab's, and the work is measured against it.", "The method joins the film to the table's slab again only where under 0.5 J/m² of work is left, so this joined cell is the search's own, and may not be the lowest. A lower one would have a higher work, and could have another line-up and dipole.", "The comparison with measurements had each search's own bare slabs and joined cell, so it doesn't test a work that is found this way."]}, "run_times": ["structure search with the learned potential PET-MAD and D3 (180 atoms): 434 s on 16 vCPUs (Intel Xeon).", "r²SCAN+rVV10 relaxation of a slab in our DFT code, 6 runs (108 to 180 atoms): 481 to 3,467 s each on 16 vCPUs (AMD EPYC, Intel Xeon).", "r²SCAN+rVV10 single point of a slab in our DFT code, 3 runs (180 atoms): 368 to 494 s each on 60 vCPUs (AMD EPYC, Intel Xeon).", "r²SCAN+rVV10 relaxation of a slab in our DFT code, 3 runs (72 atoms): 625 to 2,452 s each on 16 vCPUs (Intel Xeon).", "r²SCAN+rVV10 single point of a slab in our DFT code, 2 runs (72 atoms): 594 to 714 s each on 16 vCPUs (Intel Xeon).", "r²SCAN+rVV10 single point of a slab in our DFT code, 2 runs (108 atoms): 98 to 332 s each on 16 vCPUs (Intel Xeon).", "r²SCAN+rVV10 single point of the table's slab in our DFT code (72 atoms): 1,046 s on 16 vCPUs (Intel Xeon)."]}